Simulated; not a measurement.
{"formula": "Ag3InGa2Se6", "space_group": "I-4", "property": "Seebeck coefficient against doping and temperature", "of": {"carriers": "electrons"}, "method": {"name": "Boltzmann equation at a constant relaxation time, on HSE06's bands with spin–orbit coupling, as our own script fitted them to its levels and r²SCAN's", "program": "The DFT code and BoltzTraP2 26.3.1", "known_error": "In our tests on 16 doped crystals with gaps under 1 eV in r²SCAN, it missed 66 measured coefficients by 20 μV/K in the median, and nine in ten by under 70. Our checks add no k-points between the lines that a note describes, so a value can occasionally be off by several times what they show, above all where many bands cross near an edge, as in a supercell."}, "notes": ["Each mass is that of one parabolic band with as many electrons and the same conductivity or Seebeck coefficient.", "The values without an axis are for grains of all orientations side by side.", "While one sign of carrier conducts, the coefficient depends on how the relaxation time changes with energy, and not on its length. The second set of values has scattering in proportion to the density of states, which in doped crystals missed measurements by more, nearly always falling short, and sometimes had the wrong sign.", "The highest power factor is sought among the dopings of 10¹⁷ to 10²¹ per cm³ that give the coefficient the carriers' own sign, and leave the Fermi level within 0.5 eV of the gap.", "Doping only moves the Fermi level in the static crystal's bands, which is crude at 10²¹ per cm³. Phonon drag and polarons are left out, and whether the crystal can be so doped or so heated isn't calculated.", "The remaining notes are on the crystal's structure and ground state.", "r²SCAN+rVV10 puts Cu's and Ag's filled d levels too high, so such a compound's gap is typically 0.6 to 1.1 eV too narrow, and can close."], "caution": "Some of these results are doubtful; see the notes after them.", "structure": {"cell": {"a": 6.027, "c": 33.686}, "sites": [["Ag", "2a", 0, 0, 0], ["Ag", "2c", 0, 0.5, 0.25], ["Ag", "4e", 0, 0, 0.3364], ["Ag", "4f", 0, 0.5, 0.5798], ["In", "4e", 0, 0, 0.166], ["Ga", "2b", 0, 0, 0.5], ["Ga", "2d", 0, 0.5, 0.75], ["Ga", "4f", 0, 0.5, 0.0804], ["Se", "8g", 0.2189, 0.2512, 0.46], ["Se", "8g", 0.229, 0.2606, 0.1204], ["Se", "8g", 0.2341, 0.2666, 0.7904]], "relaxed_in": "r²SCAN+rVV10", "starting_structure": "a calculated one from the Materials Project"}, "values": {"net_doping_per_cm3": [1e+18, 1e+19, 1e+20, 1e+21], "seebeck_coefficient_microvolt_per_K": {"300 K": [-221, -75, -21, null], "600 K": [-311, -137, -42, null], "900 K": [-368, -184, -61, null]}, "seebeck_coefficient_with_scattering_by_density_of_states_microvolt_per_K": {"300 K": [-175, -41, -2, null], "600 K": [-255, -86, -6, null], "900 K": [-306, -124, -12, null]}, "seebeck_coefficient_by_axis_microvolt_per_K": {"a": {"300 K": [-222, -75, -21, null], "600 K": [-311, -137, -43, null], "900 K": [-368, -185, -64, null]}, "c": {"300 K": [-221, -75, -21, null], "600 K": [-310, -136, -40, null], "900 K": [-366, -182, -56, null]}}, "conductivity_over_relaxation_time_1e18_per_ohm_m_s": {"300 K": [0.23, 2.0, 13, null], "600 K": [0.21, 1.9, 13, null], "900 K": [0.19, 1.8, 13, null]}, "conductivity_over_relaxation_time_by_axis_1e18_per_ohm_m_s": {"a": {"300 K": [0.22, 2.0, 13, null], "600 K": [0.21, 1.9, 13, null], "900 K": [0.19, 1.8, 12, null]}, "c": {"300 K": [0.24, 2.1, 13, null], "600 K": [0.22, 2.0, 13, null], "900 K": [0.2, 1.9, 13, null]}}, "undoped_seebeck_coefficient_microvolt_per_K": {"600 K": -758, "900 K": -544}, "undoped_seebeck_coefficient_with_scattering_by_density_of_states_microvolt_per_K": {"600 K": -1015, "900 K": -672}, "undoped_seebeck_coefficient_by_axis_microvolt_per_K": {"a": {"600 K": -766, "900 K": -538}, "c": {"600 K": -745, "900 K": -554}}, "undoped_conductivity_over_relaxation_time_1e18_per_ohm_m_s": {"600 K": 2.7e-05, "900 K": 0.0027}, "undoped_conductivity_over_relaxation_time_by_axis_1e18_per_ohm_m_s": {"a": {"600 K": 2.7e-05, "900 K": 0.0027}, "c": {"600 K": 2.9e-05, "900 K": 0.0028}}, "undoped_carriers_of_each_sign_per_cm3": {"600 K": 110000000000000.0, "900 K": 1.3e+16}, "fermi_level_above_the_conduction_band_bottom_eV": {"300 K": [0.01, 0.13, 0.49, null], "600 K": [-0.05, 0.11, 0.48, null], "900 K": [-0.14, 0.08, 0.47, null]}, "conductivity_mass_in_electron_masses": {"300 K": [0.12, 0.14, 0.21, null], "600 K": [0.13, 0.15, 0.22, null], "900 K": [0.15, 0.16, 0.22, null]}, "seebeck_mass_in_electron_masses": {"300 K": [0.12, 0.12, 0.15, null], "600 K": [0.12, 0.12, 0.15, null], "900 K": [0.12, 0.13, 0.15, null]}, "highest_power_factor_over_relaxation_time_1e10_W_per_m_K2_s": {"300 K": 1.3, "600 K": 3.6, "900 K": 6.4}, "doping_at_that_power_factor_per_cm3": {"300 K": 3e+18, "600 K": 1e+19, "900 K": 2e+19}, "seebeck_coefficient_at_that_power_factor_microvolt_per_K": {"300 K": -135, "600 K": -134, "900 K": -138}, "gap_of_these_bands_eV": 1.21}, "ground_state": {"method": "r²SCAN+rVV10", "program": "dft", "energy_above_hull_meV_per_atom": 1, "magnetic_order": "none"}, "notes_on_the_results": {"notes": ["The bands are r²SCAN's, corrected by a fit to HSE06's own levels at 33 k-points. Near the edges the fit misses a point that is left out of it by about 3 meV, on average.", "The bands have a gap of 1.21 eV, against a gap of 0.68 eV in r²SCAN with spin–orbit coupling.", "The sums count the calculated bands' states within 1.2 eV of the band edges, with BoltzTraP2's limit on the Fermi function's argument (fd._FD_XMAX) set to 60. For the second set, our script finds the mean squared velocity at each energy in bins of 0.005 meV, on up to eight randomly shifted k-meshes.", "BoltzTraP2 interpolated the bands from 375 k-points that symmetry leaves distinct, and misses further points near the edges by about 3 meV. The crystal's lattice planes lie up to 16.8 Å apart, so each k-point near a band edge was put on a line of 16 across the zone, at right angles to those planes. As a check, the sums were repeated with lines of half as many, and with a Fourier series that is smoother from one line to the next, each time with other random shifts. That changes the given tables of Seebeck coefficients and conductivities by 2% or less, with a coefficient's size taken as at least 86 μV/K and at most 500.", "The undoped values hang on the gap, and the coefficient above all on the assumption that electrons and holes have the same relaxation time. At 600 and 900 K they hold only for a perfect crystal, since a real one's defects can outnumber so few carriers. At 300 K so few carriers cross the gap that they aren't given.", "A null Seebeck coefficient at one doping is where the Fermi level would lie over 0.5 eV beyond the gap, which wasn't calculated."]}, "run_times": {"this_property": ["r²SCAN single point, 2 runs (24 atoms): 25 s (25 k-points) and 48 s (72 k-points) on 4 vCPUs (Intel Xeon 6975P-C).", "r²SCAN single point with band energies (24 atoms, 49 k-points, bands at 44 k-points): 1.7 min on 4 vCPUs (Intel Xeon 6975P-C).", "r²SCAN single point with band energies (24 atoms, 49 k-points, bands at 3 k-points): 24 s on 16 vCPUs (AMD EPYC).", "r²SCAN+SOC single point with band energies, 14 runs (24 atoms, 49 k-points): from 1.9 min (bands at 15 k-points) to 8.1 min (bands at 41 k-points) on 16 vCPUs, summing to 52 min.", "Gaussian-process model of a hybrid's correction to the bands, 3 runs: 2 to 3 s each on 4 vCPUs (AMD EPYC), summing to 7 s.", "HSE06+SOC single point with band energies, 5 runs (24 atoms, 9 k-points, bands at 6 k-points, light settings): 31 to 40 min each on 8 vCPUs, summing to 2.9 h.", "BoltzTraP2, band interpolation and Boltzmann transport, 3 runs (24 atoms, 28 bands): from 16 s to 21 s (both of those: 375 irreducible k-points) on 4 vCPUs (AMD EPYC), summing to 54 s.", "Together these used 37 vCPU-hours."]}}